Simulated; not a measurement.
{"formula": "Na3DyCl6", "space_group": "P2_1/c", "property": "lattice thermal conductivity", "of": {"temperature_K": 300}, "method": {"name": "the phonons' Boltzmann equation with three-phonon, four-phonon and isotope scattering, and wave-like tunnelling between branches, on forces from r²SCAN+rVV10", "program": "Our DFT code, phono3py 4.13 and FourPhonon 1.3, with our own scripts for the force constants", "known_error": "In our tests near 300 K, some in PBEsol, crystals that were too anharmonic for this method or had imaginary modes came out at 0.3 to 4 times the measured value."}, "notes": ["An element's sites are numbered in the order in which the structure lists them.", "Wavevectors q are in the reciprocal axes of the conventional cell.", "Our tests of these vibrations against measurement had no crystal with a partly filled 4f shell in the core.", "The remaining notes are on the crystal's structure and ground state.", "Dy is calculated as trivalent, with its 4f electrons held in the core, so their moment and levels are left out. Its PAW file is pslibrary's, regenerated with an added f projector that was set by agreement with VASP.", "The gap in r²SCAN+rVV10 is usually too narrow, but the 4f levels that are left out, above all Pr's and Tb's, can really lie inside a wide gap, and make the real one narrower still."], "caution": "Some of these results are doubtful; see the notes after them.", "structure": {"cell": {"a": 6.7, "b": 7.226, "c": 11.932, "beta": 122.89}, "sites": [["Na", "2a", 0, 0, 0], ["Na", "4e", 0.2077, 0.0882, 0.7418], ["Dy", "2d", 0.5, 0, 0.5], ["Cl", "4e", 0.1114, 0.1802, 0.4313], ["Cl", "4e", 0.2518, 0.6917, 0.4205], ["Cl", "4e", 0.4052, 0.0625, 0.2576]], "relaxed_in": "r²SCAN+rVV10", "starting_structure": "a measured one from the Crystallography Open Database"}, "values": {"conductivity_W_per_m_K": null}, "ground_state": {"method": "r²SCAN+rVV10", "program": "our DFT code", "energy_above_hull_meV_per_atom": 7, "magnetic_order_without_4f_moments": "none"}, "notes_on_the_results": {"notes": ["The conductivity isn't settled, since at 300 K the calculated widths of its phonons are on average 23.8% of their frequencies, counting none as over 100%, and we trust this perturbation theory only up to 8%. Without four-phonon scattering, whose calculated rates are unsure once they are so high, the mean width would be 13.9%. The fitted force constants give no imaginary phonon.", "The solution itself came to 0.42 W/(m K), as a mean over directions. That and the figures below may be far off, and count as no values. In our tests, crystals that were too anharmonic mostly came out at 0.4 to 0.9 times their measured conductivities, but CuI at 4 times. The force constants were fitted to the forces in 70 randomly displaced supercells, with Born charges found by perturbation theory in our DFT code with r²SCAN.", "By direction, the solution came to 0.39 W/(m K) along a, 0.43 along b and 0.43 along c, and its principal values are 0.39, 0.43 and 0.45. The lowest lies 4° from a.", "The heat capacity is 1.63 MJ/(m³ K). In displacements as large as classical thermal motion's, the cubic forces are 27% of the harmonic ones. The strongest bonds set that figure, which says little of a loosely held atom. Over all the modes, most of which carry little heat, the phonons' widths are on average 23.8% of their frequencies, and would be 13.9% without four-phonon scattering. Four-phonon collisions make 37% of the scattering of those that carry the heat.", "Half of the heat is carried by phonons below 39 cm⁻¹, and nine tenths below 249, in a spectrum that reaches 300. Half is carried by free paths of over 0.55 nm, in modes that hold 2.1% of the heat capacity. Half is carried by phonons that are faster than 1.4 km/s, and half by those that live longer than 0.47 ps. These medians follow whichever modes still carry the heat, so more scattering can raise them.", "By frequency, in steps of 50 cm⁻¹ from zero, the shares of the heat are 54, 12, 12, 4, 8 and 10%. By branch, counted from the lowest at each wavevector, the first 6 carry 17, 18, 11, 4, 2 and 1%, and the other 54 together 46%.", "These are the 8 modes with the largest shares of the heat on this mesh of 315 wavevectors, each with its number of equivalent wavevectors, its frequency, speed and lifetime, and their joint share: branch 3 at q = (0, 0, 1/5), ×2, 24 cm⁻¹, 3.5 km/s, 6.1 ps, 6.4%; branch 1 at q = (0, 0, 1/5), ×2, 11 cm⁻¹, 1.8 km/s, 17 ps, 4.9%; branch 2 at q = (0, 1/7, 1/5), ×4, 20 cm⁻¹, 2.0 km/s, 5.0 ps, 3.0%; branch 3 at q = (0, 1/7, 0), ×2, 27 cm⁻¹, 3.9 km/s, 1.7 ps, 2.5%; branch 2 at q = (1/9, 1/7, −1/5), ×4, 18 cm⁻¹, 1.9 km/s, 4.1 ps, 2.2%; branch 1 at q = (1/9, 0, 0), ×2, 13 cm⁻¹, 2.0 km/s, 5.7 ps, 2.0%; branch 1 at q = (1/9, 0, −1/5), ×2, 11 cm⁻¹, 1.8 km/s, 7.2 ps, 2.0%; branch 2 at q = (1/9, 1/7, 0), ×4, 19 cm⁻¹, 2.1 km/s, 2.9 ps, 1.9%. The modes nearest Γ also stand for the longer waves that the mesh misses, so their shares, and those of the lowest frequencies, depend on the mesh. The four-phonon rates are sampled at random, so the lifetime and share of a mode that is scattered mostly that way can be far off.", "It would be 23% higher without four-phonon scattering, the same with one isotope of each element, and the same by relaxation times, which treat every collision as resisting the flow. Tunnelling between modes gives 74% of it, or 0.31 W/(m K), which is left out of the shares of the heat above. Our own correction for the longest sound waves, which phono3py's mesh samples poorly, gives 4% of the conductivity. In grains of 100 nm, whose walls scatter every phonon, it is 0.42 W/(m K), or 100% as much. That includes 0.31 W/(m K) of tunnelling, which was calculated again with the walls' scattering added to the modes' widths. Of the heat in those grains, tunnelling aside, half is carried below 46 cm⁻¹ and nine tenths below 251, and the lowest three branches carry 44%. With tunnelling, the conductivity within such a grain is 0.38 W/(m K) along a, 0.43 along b and 0.42 along c. Tunnelling isn't calculated again for the mean values without four-phonon scattering and with one isotope of each element, but is held at 0.31 W/(m K).", "By the fitted force constants, the lowest optical mode at Γ is 18 cm⁻¹, with 61% of its kinetic energy on Cl (36% on Cl1 and 25% on Cl2), 21% on Dy and 17% on Na (14% on Na2); and the lowest mode of the waves that double the cell, at q = (1/2, 1/2, 1/2), is 26 cm⁻¹, with 47% of its kinetic energy on Cl (21% on Cl1 and 21% on Cl2), 27% on Dy and 25% on Na (24% on Na2). Under 40 cm⁻¹ the fit can be off by tens of cm⁻¹, and can hide a weak instability. A mode can be low because its atoms are heavy, so these shares needn't show which atom is held most loosely.", "At 300 K its phonons are strongly damped. Heat then also shifts their frequencies, which is left out, and can change the value by a third or more. The 4f levels of Dy, which scatter phonons and hold heat in a real crystal, are left out.", "A separate calculation of its harmonic spectrum, by frozen waves, found no imaginary mode at its own wavevectors."]}, "run_times": {"this_property": ["Drawing of randomly displaced supercells: 2 s on 4 vCPUs (AMD EPYC).", "Our DFT code, r²SCAN+rVV10 single point, 74 runs: from 6 s (60 atoms, 2 k-points) to 29 s (100 atoms, 6 k-points) on 16 vCPUs (AMD EPYC), summing to 17 min.", "Our DFT code, r²SCAN DFPT permittivity and Born charges with their ground state (20 atoms, 24 k-points, 96-point k-mesh for the field's response in a reduced basis): 3.2 min on 16 vCPUs (AMD EPYC).", "phono3py and FourPhonon, phonon Boltzmann transport with three-phonon scattering and randomly sampled four-phonon processes, after a fit of force constants to given forces (20 atoms, 315 three-phonon q-points): 5.3 min on 16 vCPUs (AMD EPYC).", "Together these used 6.7 vCPU-hours."]}}